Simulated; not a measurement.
{"formula": "LaPS4", "space_group": "I4_1/acd", "property": "effective masses", "method": {"name": "r²SCAN+rVV10 without spin–orbit coupling or phonons, as the bare bands' conductivity masses, averaged over each edge's carriers at 300 K", "program": "The DFT code and BoltzTraP2 26.3.1"}, "notes": ["A carrier's mass is the harmonic mean over directions.", "The distance to the next band is the least at one k-point, among the states within 0.1 eV of the edge.", "Spin–orbit coupling splits a degenerate valence top, and can make the holes' density-of-states mass lighter.", "Coordinates of k are in the reciprocal axes of the conventional cell.", "The remaining notes are on the crystal's structure and ground state.", "The gap in r²SCAN+rVV10 is typically 20 to 30% too narrow, by our tests."], "caution": "Some of these results are doubtful; see the notes after them.", "values": {"electron_mass_mₑ": 3.5, "electron_masses_by_direction_mₑ": {"in the ab plane": 3.3, "along c": 4.1}, "electron_density_of_states_mass_mₑ": 6.3, "effective_density_of_conduction_states_at_300_K_per_cm3": 4e+20, "conduction_bottom_at": "near k = (0.33, 0, 1)", "distance_to_the_next_conduction_band_eV": 0.0, "hole_mass_mₑ": 3.5, "hole_masses_by_direction_mₑ": {"in the ab plane": 2.7, "along c": 8.4}, "hole_density_of_states_mass_mₑ": 6.3, "effective_density_of_valence_states_at_300_K_per_cm3": 4e+20, "valence_top_at": "near k = (0, 0, 0.22)", "distance_to_the_next_valence_band_eV": 0.0}, "structure": {"origin_choice": 2, "cell": {"a": 11.003, "c": 19.516}, "sites": [["La", "8a", 0, 0.25, 0.375], ["La", "8b", 0, 0.25, 0.125], ["P", "16e", 0.0363, 0, 0.25], ["S", "32g", 0.0703, 0.0017, 0.8356], ["S", "32g", 0.095, 0.112, 0.0018]], "relaxed_in": "r²SCAN+rVV10", "starting_structure": "a calculated one from the Materials Project"}, "ground_state": {"method": "r²SCAN+rVV10", "program": "dft", "energy_above_hull_meV_per_atom": 0, "magnetic_order": "none"}, "notes_on_the_results": {"notes": ["Two bands meet at the valence top.", "The remaining notes are on the crystal's structure and ground state.", "Learned potentials relaxed some other structures of this formula and put them higher, and DFT didn't calculate them, so one may still be lower."], "on_the_method": {"known_error": "We have no test on bands as narrow as its electrons' and holes', whose masses depend strongly on the functional, and whose real carriers often hop as small polarons."}}, "run_times": {"this_property": ["r²SCAN+rVV10 single point with band energies, 7 runs (48 atoms, 2×2×2 k-mesh): from 11 s (bands at 2 k-points) to 3.2 min (bands at 320 k-points) on 16 vCPUs (AMD EPYC), summing to 12 min.", "BoltzTraP2, band interpolation and Boltzmann transport (48 atoms, 22 bands, 343 irreducible k-points): 11 s on 4 vCPUs (AMD EPYC).", "Together these used 3.2 vCPU-hours."]}}